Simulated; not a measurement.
{"formula": "VCoP2", "space_group": "Pmc2_1", "property": "magnetic ground state among collinear orders", "method": {"name": "r²SCAN", "program": "dft", "known_error": "On metals of V to Ni other than oxides and halides in our tests, it told rightly whether a magnet has a net moment or is an antiferromagnet in 82 of 96, made strong magnets' net moments 14% too large on average, and gave moments to 13 of 22 that have no magnetic order. Its competing phases and elements may have used any of our builds. Put on one zero, their energies agreed within 0.13 meV per atom in nine of ten, but about one magnetic run in fifty ended in another state."}, "notes": ["The moments are spins alone, and a site's is that within a sphere whose radius is about 0.4 of its atom's shortest bond.", "r²SCAN puts the magnetic metals Cr, Fe and Co too low in energy beside many of their compounds, so one that has been made can seem unstable, most of all where that element is among its competing phases.", "Plain r²SCAN's moments in the antiferromagnetic metals that we tested were about right where the measured ones are large, but 1 to 2 μB too high where those are about 2 μB or less. Plain r²SCAN also gives moments, small or large, to many metals that have no magnetic order."], "caution": "Some of these results are doubtful; see the notes after them.", "values": {"magnetic_order": "antiferromagnetic", "kind_of_order_is_decided_in_this_method": false, "net_moment_μB_per_formula_unit": 0.0, "list_of_orders": [{"order": "the ground state's order (spins opposed in all of the V–V pairs at 2.64 Å)", "energy_meV_per_magnetic_atom": -2.1}, {"order": "no moments", "energy_meV_per_magnetic_atom": 0}]}, "structure": {"cell": {"a": 3.231, "b": 5.889, "c": 5.191}, "sites": [["V", "2a", 0, 0.0413, 0], ["Co", "2b", 0.5, 0.4461, 0.0048], ["P", "2a", 0, 0.3394, 0.3096], ["P", "2b", 0.5, 0.1952, 0.6898]], "relaxed_in": "r²SCAN", "starting_structure": "a guess, made by putting other elements into another crystal's structure, and relaxing or resizing it with learned potentials"}, "ground_state": {"method": "r²SCAN", "program": "dft", "energy_above_hull_meV_per_atom": 82}, "notes_on_the_results": {"notes": ["A like structure relaxes to a lower minimum, which may have another magnetic order, so the kind of order isn't decided.", "By their coarse meshes of k-points, the list's energies can be several meV off.", "With no atom moved, an order that alternates from cell to cell lies 18 meV per V lower than the order that the search found.", "Another structure of this formula, one built by analogy with a form of MnCoP₂, in space group Pmc2_1, which starts out like the crystal and relaxes to a lower minimum, lies 5 meV per atom below the crystal.", "The magnetic order is undecided, since the lowest states are too close to rank with confidence. The values are for one of them. Spins are opposed in all of the V–V pairs at 2.64 Å and in none at 3.23 Å. The spins form alternating (001) layers, 2.6 Å apart. DFT often gives a metal weak moments that the real one lacks, so this one's may not be real.", "This is the lowest state found from eight collinear starts. The list's distances and energies, per V, are from rougher runs with fewer k-points, on the structure relaxed from parallel spins. With the two compared states relaxed and with the full k-points, this state lies 3.1 meV per V below the state without moments."]}}